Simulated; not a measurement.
{"formula": "Ta2O3(TeO3)2", "space_group": "P2_1/c", "property": "point defect", "of": {"defect": "interstitial Ta"}, "method": {"name": "HSE06 supercell at one k-point, with the atoms held where r²SCAN left them after a search in PBEsol, and corrected for its size", "program": "VASP 6.6.1, with our DFT code for the band gap and the permittivities, and pydefect 0.10.1 for the correction"}, "notes": ["Charges from +5 to −3 were calculated, in a supercell of 104 atoms whose images lie 10.4 Å apart. There, at one mean-value k-point, away from Γ, VASP relaxed 23 defect structures with PBEsol, and then, with r²SCAN, the best at each charge that the defect held. A relaxation stops, often at its first step in the second functional, once it is predicted to gain under 4 meV more in the first or 8 meV in the second, and that gain is counted. One that runs out of steps may have up to 50 meV left. The size correction (after Kumagai and Oba) uses a static permittivity of 20 to 27 by axis.", "Each charge's spin was chosen at a k-point that splits degenerate levels, and in PBEsol unless another came close there, so a higher one may be the true one. Only its likeliest places were calculated, so a lower one may have been missed. Only the nearest neighbours are listed, so longer bonds may be left out.", "In such a compound of Ta, HSE06's gap may be too wide as well as too narrow, and the levels' depths err with it.", "The remaining notes are on the crystal's structure and ground state.", "In a wide-gap oxide of Ti, V, Nb, Ta, Mo or W, the gap in r²SCAN is typically 0 to 15% below the measured edge of absorption, by our tests."], "caution": "Some of these results are doubtful; see the notes after them.", "structure": {"cell": {"a": 7.155, "b": 7.557, "c": 14.731, "beta": 102.78}, "sites": [["Ta", "4e", 0.0538, 0.2011, 0.9329], ["Ta", "4e", 0.3671, 0.0042, 0.5986], ["Te", "4e", 0.1292, 0.6367, 0.8162], ["Te", "4e", 0.461, 0.064, 0.8338], ["O", "2a", 0, 0, 0], ["O", "2d", 0.5, 0, 0.5], ["O", "4e", 0.0946, 0.5923, 0.6886], ["O", "4e", 0.1142, 0.0977, 0.3531], ["O", "4e", 0.1751, 0.6705, 0.0526], ["O", "4e", 0.2076, 0.196, 0.5439], ["O", "4e", 0.2771, 0.0487, 0.7202], ["O", "4e", 0.2845, 0.065, 0.9104], ["O", "4e", 0.3986, 0.657, 0.8327], ["O", "4e", 0.4803, 0.1914, 0.3284]], "relaxed_in": "r²SCAN", "starting_structure": "a measured one from the Crystallography Open Database"}, "values": {"host_band_gap_eV": 4.67, "stable_charges": null, "transition_levels": [{"charges": "+5/0", "above_valence_band_eV": null, "below_conduction_band_eV": null}, {"charges": "0/-1", "above_valence_band_eV": 3.39, "below_conduction_band_eV": 1.28}, {"charges": "-1/-3", "above_valence_band_eV": null, "below_conduction_band_eV": null}]}, "ground_state": {"method": "r²SCAN", "program": "our DFT code", "energy_above_hull_meV_per_atom": 0, "magnetic_order": "none"}, "notes_on_the_results": {"notes": ["VASP then ran HSE06 on ten of the defect's structures and on the perfect cell, with the atoms held. Those are the states that were stable in r²SCAN or might become so, with any other spin that lay lowest in PBEsol but that neither of the two could hold, and the hybrid hasn't tested any other charge. The valence-band top is the perfect cell's highest level, moved by r²SCAN's step from its k-point to the true top, and the gap of 4.7 eV is HSE06's by our DFT code. These values leave out spin–orbit coupling, which narrows the ground state's gap by 0.10 eV.", "The study in r²SCAN has these doubts. At a charge of −3, but for the move of the conduction-band bottom to HSE06's, electrons are bound hardly more deeply than in the perfect crystal, if at all, and may lie on the host. So that charge isn't counted. The closed shell at a charge of +1 came out unstable beside a stable open one, from whose structure it wasn't started. So a lower form or spin of it may have been missed, and its energy and levels aren't settled. Whether a charge more negative than −1 is stable isn't known, since that turns on an energy that this method can't give. The hybrid ran only on its structures, so a level beside a charge of +1 and −3 isn't settled here either.", "As the Fermi level rises through the gap, the defect's charge seems to go from +5 to 0, then −1, then −3. (+5/0) isn't settled, and came out 3.05 eV above the valence-band top and 1.62 eV below the conduction-band bottom. It takes more than one electron at once (negative U), and there the charge +4 lies 0.57 eV higher, +3 lies 0.35 eV higher, +2 lies 1.03 eV higher and +1 lies 0.86 eV higher. (0/−1) lies 3.39 eV above the valence-band top and 1.28 eV below the conduction-band bottom. (−1/−3) isn't settled, and came out 3.84 eV above the valence-band top and 0.83 eV below the conduction-band bottom. It takes more than one electron at once (negative U), and there the charge −2 lies 0.17 eV higher.", "Counting from the valence-band top, the study from r²SCAN's energies, in the same gap, has (+5/0) at 2.97 eV; (0/−1) at 3.35 eV; (−1/−3) at 3.79 eV. Not all of that study's levels are settled.", "At a charge of +5, it has 6 O at 1.88 to 2.13 Å, and one Te atom has moved 0.9 Å away from it. At a charge of 0, with one unpaired electron and 66% of the atoms' spin on one Te, it has 5 O at 1.91 to 2.30 Å, and one Te atom has moved 1.3 Å away from it. At a charge of −1, it has 5 O at 1.91 to 2.31 Å, and one Te atom has moved 1.4 Å off its site. At a charge of −3, it has 5 O at 1.94 to 2.31 Å, and one Te atom has moved 1.4 Å off its site.", "At a charge of −3 at least one starting structure didn't settle, or rearranged the whole cell, and is left out. Where Ta has a partly filled d or f shell, its levels are less sure, since its structures and spins come from semilocal functionals, and a hybrid too can misplace such a shell. At a charge of +5 the correction for the cell's size is 1.8 eV. It takes the charge as a point, and hasn't been tested here at so high a charge, so what rests on that state is less sure than usual."], "on_the_method": {"known_error": "This sort of defect wasn't checked systematically, but donors' levels deeper than 0.1 eV were 0.3 eV from measured ones on average, and anion vacancies' 0.5 eV."}}, "run_times": {"this_property": ["Our DFT code, r²SCAN single point (52 atoms, 18 k-points): 15 s on 16 vCPUs (Intel Xeon).", "Our DFT code, HSE06 single point with band energies (52 atoms, 8 k-points, bands at 2 k-points): 2.1 min on 32 vCPUs (AMD EPYC).", "Our DFT code, r²SCAN single point with band energies (52 atoms, 24 k-points, bands at 4 k-points): 11 s on 16 vCPUs (AMD EPYC).", "Our DFT code, r²SCAN DFPT Γ-point phonons, permittivity and Born charges with their ground state (52 atoms, 18 k-points, further k-points of its own for the field's response): 2.8 min on 16 vCPUs (AMD EPYC).", "pydefect, finite-size charge corrections, 43 runs: 1 to 8 s each on 4 vCPUs (AMD EPYC), summing to 1.8 min.", "Its runs, timed or not, include those on the perfect crystal, and the semilocal search for the defect's structures."]}}